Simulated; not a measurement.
{"formula": "Sc12Fe6Sb", "space_group": "Im-3", "property": "relaxed structure and formation energy", "method": {"name": "r²SCAN", "program": "dft", "known_error": "On magnetic metals in our tests, it missed measured formation enthalpies by 0.08 eV per atom and volumes by 2% on average. Its competing phases and elements may have used any of our builds. Put on one zero, their energies agreed within 0.13 meV per atom in nine of ten, but about one magnetic run in fifty ended in another state."}, "notes": ["A learned potential took the relaxation's first steps, and DFT finished it. No distortion of lower symmetry was looked for, except any that an order of spins or orbitals brings, so the crystal may be unstable against one.", "The values with spin–orbit coupling rest on a further run, with no atom moved and the spins started along c. All the others leave it out.", "The hull is built from a list of measured and predicted phases of these elements, in the same method. Most of those were relaxed by a learned potential and then loosely by DFT, which in a few left the potential's cell as it was.", "In our tests the cohesive energies of 22 transition metals missed by 0.4 eV per atom on average, and a compound carries its elements' errors in proportion.", "The states at the Fermi level are averaged over about 0.1 eV.", "Our list of phases has no other structure of this formula, so none was compared.", "r²SCAN puts the magnetic metals Cr, Fe and Co too low in energy beside many of their compounds, so one that has been made can seem unstable, most of all where that element is among its competing phases. In our tests, the formation energies of CoSb, Co₂P, Zr₂Co, HfCo₂, FeGe, FeSi and Cr₃Si lay about 0.1 to 0.2 eV per atom above measured ones, but those of Pt's alloys with Cr or Fe (CrPt₃, FePt, FePt₃ and Fe₃Pt) lay about as far below.", "r²SCAN can give a metal moments that are too large, or that the real one lacks, and can choose the wrong order."], "structure": {"cell": {"a": 9.097}, "sites": [["Sc", "24g", 0, 0.1973, 0.2943], ["Fe", "12e", 0.1168, 0, 0.5], ["Sb", "2a", 0, 0, 0]], "relaxed_in": "r²SCAN", "before_relaxation": {"source": "a calculated one from the Alexandria database", "space_group": "Im-3", "cell": {"a": 9.03}, "sites": [["Sc", "24g", 0, 0.1981, 0.2964], ["Fe", "12e", 0.1172, 0, 0.5], ["Sb", "2a", 0, 0, 0]]}}, "values": {"formation_energy_eV_per_atom": -0.114, "energy_above_hull_meV_per_atom": 106, "cohesive_energy_eV_per_atom": 4.26, "band_gap_eV": 0.0, "states_at_fermi_level_per_eV_per_atom": 0.93, "unenhanced_sommerfeld_coefficient_mJ_per_K2_per_mol_of_atoms": 2.2, "density_g_per_cm3": 4.4, "volume_Å3_per_atom": 19.81, "magnetic_order": "ferromagnetic", "kind_of_order_is_decided_in_this_method": true, "net_moment_μB_per_formula_unit": 7.31, "formation_energy_with_spin_orbit_eV_per_atom": -0.114, "band_gap_with_spin_orbit_eV": 0.0, "states_at_fermi_level_with_spin_orbit_per_eV_per_atom": 0.91, "dimensions_of_bonding": 3, "is_polar": false, "nearest_neighbours_Å": {"Fe–Fe": 2.13, "Sc–Fe": 2.52, "Sc–Sb": 3.22}, "neighbours": {"Sc": "4 Fe (1 at 2.52, 2 at 2.80 and 1 at 3.19 Å), 1 Sb at 3.22 Å and 9 Sc (4 at 3.33, 4 at 3.34 and 1 at 3.59 Å)", "Fe": "1 Fe at 2.13 Å and 8 Sc (2 at 2.52, 4 at 2.80 and 2 at 3.19 Å)", "Sb": "12 Sc at 3.22 Å [icosahedron]"}, "lowest_mixture_of_other_formulas": [{"formula": "ScFe2", "space_group": "Fd-3m", "share_of_atoms": 0.474, "formation_energy_eV_per_atom": -0.164, "structure_is_from": "the Materials Project"}, {"formula": "Sc", "share_of_atoms": 0.368}, {"formula": "Sc2Sb", "space_group": "P4/nmm", "share_of_atoms": 0.158, "formation_energy_eV_per_atom": -0.899, "structure_is_from": "the Materials Project"}], "energy_above_that_mixture_meV_per_atom": 106}, "notes_on_the_results": {"notes": ["The formation energy is relative to hcp Sc (ferromagnetic in r²SCAN, unlike the real metal; the moments lower that metal by about 40 meV per Sc atom), ferromagnetic bcc Fe and rhombohedral Sb."]}, "run_times": {"relaxation_and_ground_state": ["The learned potential PET-OMat, first guess at the structure, which DFT may not use (19 atoms): 8 s on 4 vCPUs (AMD EPYC).", "r²SCAN single point, 3 runs (19 atoms): from 14 s (5×5×5 k-mesh, light settings) to 24 s (108 k-points, spin-polarised, light settings) on 4 vCPUs, summing to 55 s.", "r²SCAN single point, 16 runs (spin-polarised): from 7 s (19 atoms, 5×5×5 k-mesh, light settings) to 4.7 min (76 atoms, 64 k-points, light settings) on 16 vCPUs, summing to 11 min.", "r²SCAN relaxation, 2 runs (spin-polarised): 12 s (19 atoms, 5×5×5 k-mesh, 6 steps) and 2.4 min (38 atoms, 54 k-points, 5 steps) on 16 vCPUs.", "r²SCAN single point with band energies (19 atoms, 256 k-points, bands at 43 k-points, spin-polarised): 56 s on 16 vCPUs (Intel Xeon).", "r²SCAN single point with density of states (19 atoms, 4×4×4 k-mesh, 8×8×8 k-mesh for the density of states, spin-polarised): 10 s on 16 vCPUs (AMD EPYC).", "r²SCAN+SOC single point with density of states (19 atoms, 4×4×4 k-mesh, 8×8×8 k-mesh for the density of states): 68 s on 16 vCPUs (AMD EPYC).", "Together these used 4.2 vCPU-hours."]}}